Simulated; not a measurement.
{"material": "amorphous Pr₀.₇La₀.₃O₀.₉₁N₀.₃₉ on GaN", "family": "amorphous insulators on GaN and silicon carbide", "design": {"channel": "GaN", "host": "Pr", "guest": "La", "share": 0.3, "nitrogen": 0.3}, "what": "one periodic stack of amorphous Pr₀.₇La₀.₃O₀.₉₁N₀.₃₉ and GaN(0001), with two interfaces", "formula": "Ga120La13Pr30H18N139O45", "method": "Quenched from the melt with the learned potential PET-MAD, and partly relaxed in r²SCAN (our DFT code) with the channel's inner planes held. The barriers use this stack's line-up, HSE06 edges for the channel, and dielectric-dependent PBE0 edges for the vibrating glass. The channel is two mirrored halves, whose backs are capped with hydrogen and face each other across a gap.", "check_against_measurements": {"summary": "Barriers for holes were compared with 18 photoemission values from three groups, mostly of simple oxides on GaN. A change of insulator within one group's values was 0.63 eV off, against 1.03 eV for predicting no change, but among the metal oxides alone it was hardly better than predicting no change. Barriers for electrons failed the same check (1.6 eV off, no better than no change), and oxynitrides, the interface's own dipole and the other properties are unchecked.", "properties": {"barrier for holes": {"bar": "missed, with an error in a change of 0.63 eV, where 0.5 was allowed and predicting no change gives 1.03", "least_change_taken_as_resolved": "0.65 eV"}}, "failed": {"barrier for electrons": "an error in a change of 1.63 eV, against a bar of 0.50 and 1.60 for predicting no change"}}, "known_limit": "Against 12 measured cases on GaN and SiC, ten of this method's conduction edges were within about 0.8 eV, as often high as low. MgO's was about 3 eV too low, and that of an oxide of Al and Ti 1.5 eV too high. So a change in the barrier for electrons between insulators was no better than predicting none. Where our DFT code holds a lanthanide's 4f shell in the core, it uses pslibrary's PAW files with an added f projector. That projector was set by agreement with VASP, so a repeat in VASP isn't wholly independent.", "caveats": ["The learned potential treated Pr as La. DFT has Pr with its 4f shell in the core, so the edges leave out any 4f levels.", "By our own rule, a cell is partly crystallised if its cations' strongest Bragg peak is over half a perfect crystal's. Glassy ones have 0.15 to 0.4 of it, and some lie between.", "The hybrid's gaps of these glasses can miss those of real films by about 2 eV either way. Silica's is 9.9 eV against a measured 8.9 (Afanas'ev and Stesmans, 2000), and MgO's barriers on GaN are 2.3 eV for holes and 0.1 for electrons, against a measured 1.2 and 2.8 (Supardan and colleagues, 2019)."], "quench_ps": 13.8, "partly_crystallised": false, "strongest_bragg_peak_of_the_cations": 0.393, "barriers_ev": {"electrons": 0.341, "holes": -0.659}, "r2scan_gap_at_one_k_point_ev": 1.29, "largest_force_left_ev_angstrom": 0.366, "structure_from_learned_potential": {"lattice_angstrom": [[9.567, 5.524, 0.0], [-9.567, 5.524, 0.0], [0.0, 0.0, 49.878]], "sites_fractional": [["Ga", 0.9994, 0.5109, 0.5659], ["Ga", 0.1569, 0.8466, 0.5613], ["Ga", 0.0152, 0.9907, 0.565], ["Ga", 0.1703, 0.327, 0.5662], ["Ga", 0.3219, 0.6585, 0.5622], ["Ga", 0.3314, 0.1654, 0.5567], ["Ga", 0.4995, 0.4995, 0.5648], ["Ga", 0.6809, 0.8421, 0.5626], ["Ga", 0.495, 0.9854, 0.5666], ["Ga", 0.6599, 0.3174, 0.5625], ["Ga", 0.8306, 0.6611, 0.5537], ["Ga", 0.8457, 0.1764, 0.5617], ["N", 0.1649, 0.6774, 0.5505], ["N", 0.3379, 0.001, 0.5495], ["N", 0.1643, 0.1617, 0.5488], ["N", 0.3332, 0.4963, 0.5507], ["N", 0.5011, 0.8244, 0.5511], ["N", 0.5, 0.334, 0.5503], ["N", 0.6646, 0.666, 0.55], ["N", 0.8496, 0.0065, 0.5511], ["N", 0.6645, 0.1542, 0.5504], ["N", 0.8255, 0.4898, 0.5497], ["N", 0.9905, 0.8272, 0.5454], ["N", 0.0115, 0.3473, 0.5507], ["Ga", 0.166, 0.6676, 0.511], ["Ga", 0.335, 0.999, 0.51], ["Ga", 0.1645, 0.1666, 0.5099], ["Ga", 0.3327, 0.4989, 0.5113], ["Ga", 0.4998, 0.8323, 0.5113], ["Ga", 0.5012, 0.335, 0.5101], ["Ga", 0.6639, 0.6668, 0.5098], ["Ga", 0.8364, 0.0012, 0.5112], ["Ga", 0.6659, 0.1636, 0.511], ["Ga", 0.8334, 0.4964, 0.5097], ["Ga", 0.0007, 0.8349, 0.5077], ["Ga", 0.003, 0.3363, 0.5115], ["N", 0.0, 0.5, 0.4976], ["N", 0.1667, 0.8333, 0.4976], ["N", 0.0, 0.0, 0.4976], ["N", 0.1667, 0.3333, 0.4976], ["N", 0.3333, 0.6667, 0.4976], ["N", 0.3333, 0.1667, 0.4976], ["N", 0.5, 0.5, 0.4976], ["N", 0.6667, 0.8333, 0.4976], ["N", 0.5, 0.0, 0.4976], ["N", 0.6667, 0.3333, 0.4976], ["N", 0.8333, 0.6667, 0.4976], ["N", 0.8333, 0.1667, 0.4976], ["Ga", 0.0, 0.5, 0.4584], ["Ga", 0.1667, 0.8333, 0.4584], ["Ga", 0.0, 0.0, 0.4584], ["Ga", 0.1667, 0.3333, 0.4584], ["Ga", 0.3333, 0.6667, 0.4584], ["Ga", 0.3333, 0.1667, 0.4584], ["Ga", 0.5, 0.5, 0.4584], ["Ga", 0.6667, 0.8333, 0.4584], ["Ga", 0.5, 0.0, 0.4584], ["Ga", 0.6667, 0.3333, 0.4584], ["Ga", 0.8333, 0.6667, 0.4584], ["Ga", 0.8333, 0.1667, 0.4584], ["N", 0.1667, 0.6667, 0.4456], ["N", 0.3333, 1.0, 0.4456], ["N", 0.1667, 0.1667, 0.4456], ["N", 0.3333, 0.5, 0.4456], ["N", 0.5, 0.8333, 0.4456], ["N", 0.5, 0.3333, 0.4456], ["N", 0.6667, 0.6667, 0.4456], ["N", 0.8333, 1.0, 0.4456], ["N", 0.6667, 0.1667, 0.4456], ["N", 0.8333, 0.5, 0.4456], ["N", 0.0, 0.8333, 0.4456], ["N", 1.0, 0.3333, 0.4456], ["Ga", 0.1667, 0.6667, 0.4063], ["Ga", 0.3333, 1.0, 0.4063], ["Ga", 0.1667, 0.1667, 0.4063], ["Ga", 0.3333, 0.5, 0.4063], ["Ga", 0.5, 0.8333, 0.4063], ["Ga", 0.5, 0.3333, 0.4063], ["Ga", 0.6667, 0.6667, 0.4063], ["Ga", 0.8333, 1.0, 0.4063], ["Ga", 0.6667, 0.1667, 0.4063], ["Ga", 0.8333, 0.5, 0.4063], ["Ga", 0.0, 0.8333, 0.4063], ["Ga", 1.0, 0.3333, 0.4063], ["N", 0.0, 0.5, 0.3935], ["N", 0.1667, 0.8333, 0.3935], ["N", 0.0, 0.0, 0.3935], ["N", 0.1667, 0.3333, 0.3935], ["N", 0.3333, 0.6667, 0.3935], ["N", 0.3333, 0.1667, 0.3935], ["N", 0.5, 0.5, 0.3935], ["N", 0.6667, 0.8333, 0.3935], ["N", 0.5, 0.0, 0.3935], ["N", 0.6667, 0.3333, 0.3935], ["N", 0.8333, 0.6667, 0.3935], ["N", 0.8333, 0.1667, 0.3935], ["Ga", 0.0, 0.5, 0.3542], ["Ga", 0.1667, 0.8333, 0.3542], ["Ga", 0.0, 0.0, 0.3542], ["Ga", 0.1667, 0.3333, 0.3542], ["Ga", 0.3333, 0.6667, 0.3542], ["Ga", 0.3333, 0.1667, 0.3542], ["Ga", 0.5, 0.5, 0.3542], ["Ga", 0.6667, 0.8333, 0.3542], ["Ga", 0.5, 0.0, 0.3542], ["Ga", 0.6667, 0.3333, 0.3542], ["Ga", 0.8333, 0.6667, 0.3542], ["Ga", 0.8333, 0.1667, 0.3542], ["N", 0.1667, 0.6667, 0.3414], ["N", 0.3333, 1.0, 0.3414], ["N", 0.1667, 0.1667, 0.3414], ["N", 0.3333, 0.5, 0.3414], ["N", 0.5, 0.8333, 0.3414], ["N", 0.5, 0.3333, 0.3414], ["N", 0.6667, 0.6667, 0.3414], ["N", 0.8333, 1.0, 0.3414], ["N", 0.6667, 0.1667, 0.3414], ["N", 0.8333, 0.5, 0.3414], ["N", 0.0, 0.8333, 0.3414], ["N", 1.0, 0.3333, 0.3414], ["H", 0.3333, 1.0, 0.321], ["H", 0.1667, 0.1667, 0.321], ["H", 0.3333, 0.5, 0.321], ["H", 0.5, 0.8333, 0.321], ["H", 0.6667, 0.6667, 0.321], ["H", 0.6667, 0.1667, 0.321], ["H", 0.8333, 0.5, 0.321], ["H", 0.0, 0.8333, 0.321], ["H", 1.0, 0.3333, 0.321], ["Ga", 0.0218, 0.5014, 0.0023], ["Ga", 0.1765, 0.8324, 0.0008], ["Ga", 1.0, 0.0019, 0.0059], ["Ga", 0.1657, 0.3521, 0.9992], ["Ga", 0.3126, 0.6422, 0.002], ["Ga", 0.3298, 0.167, 0.9948], ["Ga", 0.4979, 0.4952, 0.9996], ["Ga", 0.6566, 0.8192, 0.9978], ["Ga", 0.5047, 0.9997, 0.9985], ["Ga", 0.67, 0.3327, 0.9998], ["Ga", 0.8439, 0.661, 0.9972], ["Ga", 0.8365, 0.1738, 0.9999], ["N", 0.1684, 0.6715, 0.0166], ["N", 0.3386, 0.0058, 0.0114], ["N", 0.1661, 0.1746, 0.0105], ["N", 0.3384, 0.495, 0.0154], ["N", 0.4906, 0.8218, 0.0107], ["N", 0.4989, 0.3285, 0.0113], ["N", 0.6735, 0.6621, 0.0109], ["N", 0.8263, 0.9949, 0.0102], ["N", 0.6674, 0.1642, 0.0128], ["N", 0.8439, 0.4977, 0.0119], ["N", 0.0049, 0.8349, 0.0112], ["N", 0.9974, 0.3272, 0.0158], ["Ga", 0.1669, 0.6673, 0.0542], ["Ga", 0.335, 0.002, 0.0511], ["Ga", 0.1698, 0.1707, 0.0516], ["Ga", 0.3343, 0.4993, 0.0533], ["Ga", 0.4981, 0.8318, 0.0512], ["Ga", 0.4994, 0.3323, 0.051], ["Ga", 0.6674, 0.6655, 0.051], ["Ga", 0.8305, 0.9996, 0.0521], ["Ga", 0.6665, 0.1665, 0.0519], ["Ga", 0.8347, 0.4994, 0.0516], ["Ga", 0.0004, 0.8312, 0.0522], ["Ga", 0.9999, 0.3325, 0.0535], ["N", 0.0, 0.5, 0.0649], ["N", 0.1667, 0.8333, 0.0649], ["N", 0.0, 0.0, 0.0649], ["N", 0.1667, 0.3333, 0.0649], ["N", 0.3333, 0.6667, 0.0649], ["N", 0.3333, 0.1667, 0.0649], ["N", 0.5, 0.5, 0.0649], ["N", 0.6667, 0.8333, 0.0649], ["N", 0.5, 0.0, 0.0649], ["N", 0.6667, 0.3333, 0.0649], ["N", 0.8333, 0.6667, 0.0649], ["N", 0.8333, 0.1667, 0.0649], ["Ga", 0.0, 0.5, 0.1041], ["Ga", 0.1667, 0.8333, 0.1041], ["Ga", 0.0, 0.0, 0.1041], ["Ga", 0.1667, 0.3333, 0.1041], ["Ga", 0.3333, 0.6667, 0.1041], ["Ga", 0.3333, 0.1667, 0.1041], ["Ga", 0.5, 0.5, 0.1041], ["Ga", 0.6667, 0.8333, 0.1041], ["Ga", 0.5, 0.0, 0.1041], ["Ga", 0.6667, 0.3333, 0.1041], ["Ga", 0.8333, 0.6667, 0.1041], ["Ga", 0.8333, 0.1667, 0.1041], ["N", 0.1667, 0.6667, 0.117], ["N", 0.3333, 1.0, 0.117], ["N", 0.1667, 0.1667, 0.117], ["N", 0.3333, 0.5, 0.117], ["N", 0.5, 0.8333, 0.117], ["N", 0.5, 0.3333, 0.117], ["N", 0.6667, 0.6667, 0.117], ["N", 0.8333, 1.0, 0.117], ["N", 0.6667, 0.1667, 0.117], ["N", 0.8333, 0.5, 0.117], ["N", 0.0, 0.8333, 0.117], ["N", 1.0, 0.3333, 0.117], ["Ga", 0.1667, 0.6667, 0.1562], ["Ga", 0.3333, 1.0, 0.1562], ["Ga", 0.1667, 0.1667, 0.1562], ["Ga", 0.3333, 0.5, 0.1562], ["Ga", 0.5, 0.8333, 0.1562], ["Ga", 0.5, 0.3333, 0.1562], ["Ga", 0.6667, 0.6667, 0.1562], ["Ga", 0.8333, 1.0, 0.1562], ["Ga", 0.6667, 0.1667, 0.1562], ["Ga", 0.8333, 0.5, 0.1562], ["Ga", 0.0, 0.8333, 0.1562], ["Ga", 1.0, 0.3333, 0.1562], ["N", 0.0, 0.5, 0.169], ["N", 0.1667, 0.8333, 0.169], ["N", 0.0, 0.0, 0.169], ["N", 0.1667, 0.3333, 0.169], ["N", 0.3333, 0.6667, 0.169], ["N", 0.3333, 0.1667, 0.169], ["N", 0.5, 0.5, 0.169], ["N", 0.6667, 0.8333, 0.169], ["N", 0.5, 0.0, 0.169], ["N", 0.6667, 0.3333, 0.169], ["N", 0.8333, 0.6667, 0.169], ["N", 0.8333, 0.1667, 0.169], ["Ga", 0.0, 0.5, 0.2083], ["Ga", 0.1667, 0.8333, 0.2083], ["Ga", 0.0, 0.0, 0.2083], ["Ga", 0.1667, 0.3333, 0.2083], ["Ga", 0.3333, 0.6667, 0.2083], ["Ga", 0.3333, 0.1667, 0.2083], ["Ga", 0.5, 0.5, 0.2083], ["Ga", 0.6667, 0.8333, 0.2083], ["Ga", 0.5, 0.0, 0.2083], ["Ga", 0.6667, 0.3333, 0.2083], ["Ga", 0.8333, 0.6667, 0.2083], ["Ga", 0.8333, 0.1667, 0.2083], ["N", 0.1667, 0.6667, 0.2211], ["N", 0.3333, 1.0, 0.2211], ["N", 0.1667, 0.1667, 0.2211], ["N", 0.3333, 0.5, 0.2211], ["N", 0.5, 0.8333, 0.2211], ["N", 0.5, 0.3333, 0.2211], ["N", 0.6667, 0.6667, 0.2211], ["N", 0.8333, 1.0, 0.2211], ["N", 0.6667, 0.1667, 0.2211], ["N", 0.8333, 0.5, 0.2211], ["N", 0.0, 0.8333, 0.2211], ["N", 1.0, 0.3333, 0.2211], ["H", 0.3333, 1.0, 0.2416], ["H", 0.1667, 0.1667, 0.2416], ["H", 0.3333, 0.5, 0.2416], ["H", 0.5, 0.8333, 0.2416], ["H", 0.6667, 0.6667, 0.2416], ["H", 0.6667, 0.1667, 0.2416], ["H", 0.8333, 0.5, 0.2416], ["H", 0.0, 0.8333, 0.2416], ["H", 1.0, 0.3333, 0.2416], ["O", 0.6393, 0.8032, 0.9603], ["Pr", 0.9605, 0.9423, 0.7343], ["Pr", 0.5624, 0.7727, 0.8753], ["O", 0.5424, 0.7137, 0.6626], ["N", 0.665, 0.5983, 0.773], ["O", 0.5058, 0.1617, 0.7231], ["Pr", 0.9367, 0.3853, 0.8111], ["O", 0.871, 0.2163, 0.598], ["Pr", 0.3751, 0.7741, 0.9448], ["N", 0.058, 0.6361, 0.7895], ["O", 0.3734, 0.6107, 0.7777], ["O", 0.0582, 0.7725, 0.8645], ["N", 0.8886, 0.0636, 0.6579], ["Pr", 0.057, 0.3979, 0.6227], ["O", 0.3217, 0.7227, 0.8539], ["O", 0.0946, 0.1771, 0.7275], ["O", 0.2802, 0.625, 0.5998], ["Pr", 0.0155, 0.9641, 0.6371], ["N", 0.9302, 0.4052, 0.6662], ["N", 0.7008, 0.6654, 0.887], ["N", 0.1275, 0.8306, 0.7264], ["O", 0.5953, 0.7715, 0.8232], ["O", 0.5359, 0.0015, 0.9613], ["Pr", 0.6685, 0.9432, 0.6882], ["La", 0.3082, 0.3566, 0.9316], ["O", 0.4406, 0.5045, 0.7209], ["N", 0.3628, 0.2955, 0.7757], ["N", 0.7479, 0.9827, 0.8915], ["O", 0.2485, 0.9861, 0.8207], ["O", 0.1876, 0.0565, 0.8866], ["Pr", 0.6974, 0.2915, 0.6856], ["O", 0.7138, 0.2981, 0.9052], ["Pr", 0.2593, 0.0469, 0.7756], ["La", 0.1435, 0.9379, 0.9375], ["Pr", 0.8653, 0.5865, 0.7592], ["O", 0.9971, 0.3777, 0.9058], ["O", 0.7168, 0.3377, 0.7716], ["Pr", 0.4609, 0.1274, 0.6276], ["N", 0.9897, 0.5564, 0.6025], ["La", 0.2047, 0.2036, 0.8522], ["Pr", 0.0077, 0.2609, 0.6886], ["O", 0.3865, 0.649, 0.9087], ["O", 0.5284, 0.5216, 0.602], ["O", 0.222, 0.4122, 0.6605], ["Pr", 0.8193, 0.2185, 0.8754], ["N", 0.7771, 0.516, 0.713], ["Pr", 0.0255, 0.7922, 0.8206], ["Pr", 0.8167, 0.9606, 0.8049], ["Pr", 0.5182, 0.1784, 0.9351], ["O", 0.779, 0.1464, 0.7992], ["Pr", 0.4133, 0.8175, 0.8137], ["Pr", 0.3455, 0.3363, 0.6363], ["O", 0.2289, 0.7455, 0.6641], ["O", 0.4692, 0.5005, 0.9631], ["La", 0.7242, 0.0574, 0.6249], ["O", 0.0518, 0.3291, 0.8446], ["N", 0.5927, 0.3939, 0.6538], ["N", 0.7677, 0.3544, 0.8416], ["N", 0.4665, 0.9423, 0.6039], ["La", 0.3495, 0.9679, 0.696], ["O", 0.2488, 0.0832, 0.651], ["O", 0.1975, 0.8052, 0.9648], ["O", 0.2673, 0.3642, 0.884], ["O", 0.1571, 0.5221, 0.7228], ["O", 0.9233, 0.9169, 0.9301], ["Pr", 0.2356, 0.7244, 0.7519], ["O", 0.7518, 0.8055, 0.7111], ["La", 0.6754, 0.626, 0.9379], ["Pr", 0.9058, 0.4221, 0.943], ["O", 0.0066, 0.9238, 0.7801], ["La", 0.1899, 0.767, 0.6178], ["La", 0.6655, 0.1093, 0.754], ["O", 0.4311, 0.97, 0.7772], ["Pr", 0.5709, 0.2081, 0.8171], ["N", 0.5617, 0.0653, 0.6622], ["La", 0.3287, 0.619, 0.6881], ["Pr", 0.2967, 0.9263, 0.8703], ["Pr", 0.1835, 0.5121, 0.8783], ["La", 0.9193, 0.8826, 0.883], ["O", 0.7867, 0.1576, 0.7123], ["N", 0.1057, 0.9203, 0.5938], ["O", 0.3406, 0.925, 0.9156], ["Pr", 0.6372, 0.4334, 0.8759], ["O", 0.973, 0.981, 0.8388], ["O", 0.5143, 0.0151, 0.8427], ["O", 0.8951, 0.7152, 0.6552], ["O", 0.5112, 0.3831, 0.916], ["Pr", 0.5772, 0.7252, 0.747], ["La", 0.5011, 0.5207, 0.8061], ["Pr", 0.2378, 0.3849, 0.7495], ["O", 0.7129, 0.8609, 0.6], ["O", 0.4696, 0.3386, 0.8392], ["Pr", 0.5471, 0.3701, 0.7428], ["O", 0.6846, 0.3374, 0.963], ["N", 0.2996, 0.1551, 0.9566], ["Pr", 0.4992, 0.7104, 0.6174], ["N", 0.1668, 0.5039, 0.9738], ["N", 0.4476, 0.8292, 0.7161], ["O", 0.8646, 0.6454, 0.9605], ["O", 0.6364, 0.2979, 0.5991], ["La", 0.7576, 0.5135, 0.6201], ["Pr", 0.6743, 0.6079, 0.6826], ["Pr", 0.7837, 0.0116, 0.9386], ["O", 0.7573, 0.9468, 0.7595], ["O", 0.8752, 0.218, 0.9635], ["N", 0.1908, 0.2967, 0.6028], ["La", 0.0041, 0.6278, 0.6877]]}, "structure_after_r2scan": {"lattice_angstrom": [[9.567, 5.524, 0.0], [-9.567, 5.524, 0.0], [0.0, 0.0, 49.878]], "sites_fractional": [["Ga", 0.0013, 0.5139, 0.5664], ["Ga", 0.1589, 0.8499, 0.5626], ["Ga", 0.0153, 0.9919, 0.5655], ["Ga", 0.1845, 0.339, 0.5699], ["Ga", 0.329, 0.6683, 0.5632], ["Ga", 0.3308, 0.1662, 0.5563], ["Ga", 0.5142, 0.5039, 0.5616], ["Ga", 0.6713, 0.8373, 0.5639], ["Ga", 0.4895, 0.9912, 0.5646], ["Ga", 0.6608, 0.3181, 0.5637], ["Ga", 0.8298, 0.6629, 0.5552], ["Ga", 0.8464, 0.1742, 0.5629], ["N", 0.1667, 0.6792, 0.5509], ["N", 0.3326, 0.0019, 0.5479], ["N", 0.1647, 0.1692, 0.5505], ["N", 0.3421, 0.5038, 0.5515], ["N", 0.5011, 0.8313, 0.5504], ["N", 0.5019, 0.3314, 0.5494], ["N", 0.67, 0.6746, 0.5478], ["N", 0.8451, 0.002, 0.5523], ["N", 0.6673, 0.1575, 0.5504], ["N", 0.8256, 0.4916, 0.5502], ["N", 0.9919, 0.8279, 0.5462], ["N", 0.0144, 0.3476, 0.5527], ["Ga", 0.1664, 0.6684, 0.5115], ["Ga", 0.3339, 0.9988, 0.5094], ["Ga", 0.1638, 0.1676, 0.5108], ["Ga", 0.3328, 0.4997, 0.5118], ["Ga", 0.5002, 0.8329, 0.5113], ["Ga", 0.5015, 0.3341, 0.5098], ["Ga", 0.6661, 0.6688, 0.5092], ["Ga", 0.8355, 0.0003, 0.512], ["Ga", 0.6666, 0.1641, 0.5112], ["Ga", 0.8331, 0.4968, 0.5103], ["Ga", 0.0005, 0.8344, 0.5085], ["Ga", 0.0039, 0.3367, 0.5126], ["N", 0.0, 0.5, 0.4976], ["N", 0.1667, 0.8333, 0.4976], ["N", 0.0, 0.0, 0.4976], ["N", 0.1667, 0.3333, 0.4976], ["N", 0.3333, 0.6667, 0.4976], ["N", 0.3333, 0.1667, 0.4976], ["N", 0.5, 0.5, 0.4976], ["N", 0.6667, 0.8333, 0.4976], ["N", 0.5, 0.0, 0.4976], ["N", 0.6667, 0.3333, 0.4976], ["N", 0.8333, 0.6667, 0.4976], ["N", 0.8333, 0.1667, 0.4976], ["Ga", 0.0, 0.5, 0.4584], ["Ga", 0.1667, 0.8333, 0.4584], ["Ga", 0.0, 0.0, 0.4584], ["Ga", 0.1667, 0.3333, 0.4584], ["Ga", 0.3333, 0.6667, 0.4584], ["Ga", 0.3333, 0.1667, 0.4584], ["Ga", 0.5, 0.5, 0.4584], ["Ga", 0.6667, 0.8333, 0.4584], ["Ga", 0.5, 0.0, 0.4584], ["Ga", 0.6667, 0.3333, 0.4584], ["Ga", 0.8333, 0.6667, 0.4584], ["Ga", 0.8333, 0.1667, 0.4584], ["N", 0.1667, 0.6667, 0.4456], ["N", 0.3333, 1.0, 0.4456], ["N", 0.1667, 0.1667, 0.4456], ["N", 0.3333, 0.5, 0.4456], ["N", 0.5, 0.8333, 0.4456], ["N", 0.5, 0.3333, 0.4456], ["N", 0.6667, 0.6667, 0.4456], ["N", 0.8333, 1.0, 0.4456], ["N", 0.6667, 0.1667, 0.4456], ["N", 0.8333, 0.5, 0.4456], ["N", 0.0, 0.8333, 0.4456], ["N", 1.0, 0.3333, 0.4456], ["Ga", 0.1667, 0.6667, 0.4063], ["Ga", 0.3333, 1.0, 0.4063], ["Ga", 0.1667, 0.1667, 0.4063], ["Ga", 0.3333, 0.5, 0.4063], ["Ga", 0.5, 0.8333, 0.4063], ["Ga", 0.5, 0.3333, 0.4063], ["Ga", 0.6667, 0.6667, 0.4063], ["Ga", 0.8333, 1.0, 0.4063], ["Ga", 0.6667, 0.1667, 0.4063], ["Ga", 0.8333, 0.5, 0.4063], ["Ga", 0.0, 0.8333, 0.4063], ["Ga", 1.0, 0.3333, 0.4063], ["N", 0.0, 0.5, 0.3935], ["N", 0.1667, 0.8333, 0.3935], ["N", 0.0, 0.0, 0.3935], ["N", 0.1667, 0.3333, 0.3935], ["N", 0.3333, 0.6667, 0.3935], ["N", 0.3333, 0.1667, 0.3935], ["N", 0.5, 0.5, 0.3935], ["N", 0.6667, 0.8333, 0.3935], ["N", 0.5, 0.0, 0.3935], ["N", 0.6667, 0.3333, 0.3935], ["N", 0.8333, 0.6667, 0.3935], ["N", 0.8333, 0.1667, 0.3935], ["Ga", 0.0, 0.5, 0.3542], ["Ga", 0.1667, 0.8333, 0.3542], ["Ga", 0.0, 0.0, 0.3542], ["Ga", 0.1667, 0.3333, 0.3542], ["Ga", 0.3333, 0.6667, 0.3542], ["Ga", 0.3333, 0.1667, 0.3542], ["Ga", 0.5, 0.5, 0.3542], ["Ga", 0.6667, 0.8333, 0.3542], ["Ga", 0.5, 0.0, 0.3542], ["Ga", 0.6667, 0.3333, 0.3542], ["Ga", 0.8333, 0.6667, 0.3542], ["Ga", 0.8333, 0.1667, 0.3542], ["N", 0.1667, 0.6667, 0.3414], ["N", 0.3333, 1.0, 0.3414], ["N", 0.1667, 0.1667, 0.3414], ["N", 0.3333, 0.5, 0.3414], ["N", 0.5, 0.8333, 0.3414], ["N", 0.5, 0.3333, 0.3414], ["N", 0.6667, 0.6667, 0.3414], ["N", 0.8333, 1.0, 0.3414], ["N", 0.6667, 0.1667, 0.3414], ["N", 0.8333, 0.5, 0.3414], ["N", 0.0, 0.8333, 0.3414], ["N", 1.0, 0.3333, 0.3414], ["H", 0.3333, 1.0, 0.321], ["H", 0.1667, 0.1667, 0.321], ["H", 0.3333, 0.5, 0.321], ["H", 0.5, 0.8333, 0.321], ["H", 0.6667, 0.6667, 0.321], ["H", 0.6667, 0.1667, 0.321], ["H", 0.8333, 0.5, 0.321], ["H", 0.0, 0.8333, 0.321], ["H", 1.0, 0.3333, 0.321], ["Ga", 0.0221, 0.5033, 0.0013], ["Ga", 0.1719, 0.8333, 0.9999], ["Ga", 0.9974, 0.003, 0.0053], ["Ga", 0.165, 0.3546, 0.9992], ["Ga", 0.3125, 0.6446, 0.0016], ["Ga", 0.3259, 0.1681, 0.9945], ["Ga", 0.4947, 0.4961, 0.9994], ["Ga", 0.6528, 0.8209, 0.9976], ["Ga", 0.5016, 0.0016, 0.9981], ["Ga", 0.6641, 0.3311, 0.0], ["Ga", 0.8381, 0.6594, 0.9964], ["Ga", 0.8344, 0.177, 0.9996], ["N", 0.1671, 0.674, 0.0162], ["N", 0.335, 0.006, 0.0111], ["N", 0.1633, 0.1754, 0.011], ["N", 0.3369, 0.4973, 0.0156], ["N", 0.4886, 0.8246, 0.0109], ["N", 0.4953, 0.3298, 0.0117], ["N", 0.6706, 0.6636, 0.0108], ["N", 0.8242, 0.997, 0.0101], ["N", 0.6645, 0.1642, 0.013], ["N", 0.8416, 0.4975, 0.0113], ["N", 0.0001, 0.8343, 0.0109], ["N", 0.9962, 0.3293, 0.0155], ["Ga", 0.1667, 0.6675, 0.0537], ["Ga", 0.3345, 0.0019, 0.0507], ["Ga", 0.1694, 0.1709, 0.0514], ["Ga", 0.3341, 0.4996, 0.0532], ["Ga", 0.4975, 0.8321, 0.051], ["Ga", 0.4986, 0.3324, 0.051], ["Ga", 0.6672, 0.6657, 0.0507], ["Ga", 0.8301, 0.9998, 0.0517], ["Ga", 0.666, 0.1663, 0.0518], ["Ga", 0.8349, 0.4995, 0.051], ["Ga", 0.9999, 0.8312, 0.0518], ["Ga", 0.9999, 0.3328, 0.0532], ["N", 0.0, 0.5, 0.0649], ["N", 0.1667, 0.8333, 0.0649], ["N", 0.0, 0.0, 0.0649], ["N", 0.1667, 0.3333, 0.0649], ["N", 0.3333, 0.6667, 0.0649], ["N", 0.3333, 0.1667, 0.0649], ["N", 0.5, 0.5, 0.0649], ["N", 0.6667, 0.8333, 0.0649], ["N", 0.5, 0.0, 0.0649], ["N", 0.6667, 0.3333, 0.0649], ["N", 0.8333, 0.6667, 0.0649], ["N", 0.8333, 0.1667, 0.0649], ["Ga", 0.0, 0.5, 0.1041], ["Ga", 0.1667, 0.8333, 0.1041], ["Ga", 0.0, 0.0, 0.1041], ["Ga", 0.1667, 0.3333, 0.1041], ["Ga", 0.3333, 0.6667, 0.1041], ["Ga", 0.3333, 0.1667, 0.1041], ["Ga", 0.5, 0.5, 0.1041], ["Ga", 0.6667, 0.8333, 0.1041], ["Ga", 0.5, 0.0, 0.1041], ["Ga", 0.6667, 0.3333, 0.1041], ["Ga", 0.8333, 0.6667, 0.1041], ["Ga", 0.8333, 0.1667, 0.1041], ["N", 0.1667, 0.6667, 0.117], ["N", 0.3333, 1.0, 0.117], ["N", 0.1667, 0.1667, 0.117], ["N", 0.3333, 0.5, 0.117], ["N", 0.5, 0.8333, 0.117], ["N", 0.5, 0.3333, 0.117], ["N", 0.6667, 0.6667, 0.117], ["N", 0.8333, 1.0, 0.117], ["N", 0.6667, 0.1667, 0.117], ["N", 0.8333, 0.5, 0.117], ["N", 0.0, 0.8333, 0.117], ["N", 1.0, 0.3333, 0.117], ["Ga", 0.1667, 0.6667, 0.1562], ["Ga", 0.3333, 1.0, 0.1562], ["Ga", 0.1667, 0.1667, 0.1562], ["Ga", 0.3333, 0.5, 0.1562], ["Ga", 0.5, 0.8333, 0.1562], ["Ga", 0.5, 0.3333, 0.1562], ["Ga", 0.6667, 0.6667, 0.1562], ["Ga", 0.8333, 1.0, 0.1562], ["Ga", 0.6667, 0.1667, 0.1562], ["Ga", 0.8333, 0.5, 0.1562], ["Ga", 0.0, 0.8333, 0.1562], ["Ga", 1.0, 0.3333, 0.1562], ["N", 0.0, 0.5, 0.169], ["N", 0.1667, 0.8333, 0.169], ["N", 0.0, 0.0, 0.169], ["N", 0.1667, 0.3333, 0.169], ["N", 0.3333, 0.6667, 0.169], ["N", 0.3333, 0.1667, 0.169], ["N", 0.5, 0.5, 0.169], ["N", 0.6667, 0.8333, 0.169], ["N", 0.5, 0.0, 0.169], ["N", 0.6667, 0.3333, 0.169], ["N", 0.8333, 0.6667, 0.169], ["N", 0.8333, 0.1667, 0.169], ["Ga", 0.0, 0.5, 0.2083], ["Ga", 0.1667, 0.8333, 0.2083], ["Ga", 0.0, 0.0, 0.2083], ["Ga", 0.1667, 0.3333, 0.2083], ["Ga", 0.3333, 0.6667, 0.2083], ["Ga", 0.3333, 0.1667, 0.2083], ["Ga", 0.5, 0.5, 0.2083], ["Ga", 0.6667, 0.8333, 0.2083], ["Ga", 0.5, 0.0, 0.2083], ["Ga", 0.6667, 0.3333, 0.2083], ["Ga", 0.8333, 0.6667, 0.2083], ["Ga", 0.8333, 0.1667, 0.2083], ["N", 0.1667, 0.6667, 0.2211], ["N", 0.3333, 1.0, 0.2211], ["N", 0.1667, 0.1667, 0.2211], ["N", 0.3333, 0.5, 0.2211], ["N", 0.5, 0.8333, 0.2211], ["N", 0.5, 0.3333, 0.2211], ["N", 0.6667, 0.6667, 0.2211], ["N", 0.8333, 1.0, 0.2211], ["N", 0.6667, 0.1667, 0.2211], ["N", 0.8333, 0.5, 0.2211], ["N", 0.0, 0.8333, 0.2211], ["N", 1.0, 0.3333, 0.2211], ["H", 0.3333, 1.0, 0.2416], ["H", 0.1667, 0.1667, 0.2416], ["H", 0.3333, 0.5, 0.2416], ["H", 0.5, 0.8333, 0.2416], ["H", 0.6667, 0.6667, 0.2416], ["H", 0.6667, 0.1667, 0.2416], ["H", 0.8333, 0.5, 0.2416], ["H", 0.0, 0.8333, 0.2416], ["H", 1.0, 0.3333, 0.2416], ["O", 0.623, 0.8041, 0.9606], ["Pr", 0.909, 0.9533, 0.7366], ["Pr", 0.5382, 0.7838, 0.8744], ["O", 0.49, 0.7035, 0.6618], ["N", 0.604, 0.5845, 0.7715], ["O", 0.4448, 0.1629, 0.7201], ["Pr", 0.915, 0.4029, 0.8146], ["O", 0.8591, 0.1893, 0.5997], ["Pr", 0.3597, 0.7818, 0.9434], ["N", 0.9994, 0.6362, 0.7887], ["O", 0.3205, 0.6195, 0.7779], ["O", 0.0173, 0.7741, 0.8629], ["N", 0.8448, 0.0505, 0.6583], ["Pr", 0.0238, 0.3814, 0.624], ["O", 0.282, 0.7178, 0.8536], ["O", 0.0227, 0.19, 0.7273], ["O", 0.297, 0.6459, 0.6004], ["Pr", 0.9564, 0.9352, 0.6388], ["N", 0.8576, 0.3977, 0.6618], ["N", 0.6707, 0.6708, 0.8861], ["N", 0.1073, 0.8885, 0.7322], ["O", 0.5655, 0.785, 0.8229], ["O", 0.5257, 0.0044, 0.9609], ["Pr", 0.6029, 0.9331, 0.6865], ["La", 0.2955, 0.3619, 0.9312], ["O", 0.3717, 0.5011, 0.7211], ["N", 0.2986, 0.3031, 0.7742], ["N", 0.7161, 0.9936, 0.893], ["O", 0.2053, 0.9988, 0.8219], ["O", 0.1585, 0.0527, 0.8874], ["Pr", 0.6226, 0.2779, 0.6841], ["O", 0.7011, 0.3151, 0.9068], ["Pr", 0.2112, 0.0536, 0.7751], ["La", 0.1284, 0.9438, 0.9359], ["Pr", 0.7899, 0.5488, 0.7605], ["O", 0.9815, 0.3884, 0.9061], ["O", 0.6258, 0.3139, 0.7703], ["Pr", 0.4122, 0.1304, 0.6228], ["N", 0.988, 0.5555, 0.603], ["La", 0.1745, 0.1958, 0.8513], ["Pr", 0.9322, 0.243, 0.6886], ["O", 0.3688, 0.6524, 0.9086], ["O", 0.5974, 0.5355, 0.5951], ["O", 0.1503, 0.397, 0.6651], ["Pr", 0.8029, 0.2342, 0.8766], ["N", 0.7237, 0.5057, 0.7125], ["Pr", 0.9838, 0.807, 0.8192], ["Pr", 0.7792, 0.9839, 0.806], ["Pr", 0.5003, 0.1785, 0.9336], ["O", 0.7522, 0.176, 0.7997], ["Pr", 0.3767, 0.8132, 0.813], ["Pr", 0.2722, 0.292, 0.6515], ["O", 0.1743, 0.737, 0.6665], ["O", 0.4614, 0.5028, 0.9635], ["La", 0.6651, 0.035, 0.6223], ["O", 0.0251, 0.3368, 0.8462], ["N", 0.5223, 0.4027, 0.6546], ["N", 0.7394, 0.3638, 0.8435], ["N", 0.4356, 0.9605, 0.6008], ["La", 0.2791, 0.9671, 0.6949], ["O", 0.184, 0.0486, 0.6569], ["O", 0.1781, 0.8039, 0.9638], ["O", 0.2525, 0.3614, 0.8838], ["O", 0.091, 0.5387, 0.7215], ["O", 0.9022, 0.9148, 0.931], ["Pr", 0.1822, 0.7374, 0.7531], ["O", 0.6985, 0.8108, 0.712], ["La", 0.6596, 0.6337, 0.9364], ["Pr", 0.8767, 0.4235, 0.9425], ["O", 0.9634, 0.9563, 0.7821], ["La", 0.1954, 0.7704, 0.6197], ["La", 0.5958, 0.0985, 0.7516], ["O", 0.3729, 0.9577, 0.7765], ["Pr", 0.547, 0.2128, 0.8175], ["N", 0.5011, 0.0615, 0.6583], ["La", 0.2809, 0.6164, 0.6896], ["Pr", 0.2587, 0.9181, 0.8682], ["Pr", 0.1693, 0.5097, 0.8789], ["La", 0.892, 0.8855, 0.8828], ["O", 0.7122, 0.1483, 0.7096], ["N", 0.1102, 0.9341, 0.5945], ["O", 0.3239, 0.9308, 0.9142], ["Pr", 0.6054, 0.4383, 0.8745], ["O", 0.9342, 0.9904, 0.8404], ["O", 0.4715, 0.0105, 0.8417], ["O", 0.8434, 0.7056, 0.6558], ["O", 0.4942, 0.3836, 0.9163], ["Pr", 0.526, 0.7298, 0.7471], ["La", 0.4483, 0.5119, 0.8048], ["Pr", 0.1759, 0.3945, 0.7504], ["O", 0.6653, 0.8329, 0.6016], ["O", 0.441, 0.3406, 0.8376], ["Pr", 0.4746, 0.3679, 0.7409], ["O", 0.66, 0.3247, 0.9637], ["N", 0.2854, 0.1555, 0.957], ["Pr", 0.4701, 0.6154, 0.6186], ["N", 0.1686, 0.5081, 0.9739], ["N", 0.4055, 0.8286, 0.7173], ["O", 0.8449, 0.6338, 0.9596], ["O", 0.6299, 0.2825, 0.6002], ["La", 0.7516, 0.4924, 0.6237], ["Pr", 0.6388, 0.6169, 0.6832], ["Pr", 0.7639, 0.0149, 0.9388], ["O", 0.6973, 0.949, 0.7615], ["O", 0.8661, 0.2238, 0.9635], ["N", 0.2242, 0.3392, 0.6077], ["La", 0.9492, 0.5982, 0.6893]]}, "definitions": "The barrier for holes is the channel's valence edge less the insulator's, and that for electrons is the insulator's conduction edge less the channel's. By our own rule, the glass's valence edge passes over one filled level for every 20 anions, which in oxides usually puts it 0.2 to 0.7 eV under the highest, and with nitrogen can put it further. Its conduction edge passes over up to as many empty levels that are spread over fewer than ten atoms.", "run_times": ["r²SCAN and HSE06 on the channel's crystal in our DFT code (4 atoms): 11 s on 16 vCPUs (Intel Xeon).", "melt, quench and vibrations of the glass with PET-MAD, 6 runs (92 atoms): 854 to 1,510 s each on 4 vCPUs (AMD EPYC, Intel Xeon).", "r²SCAN relaxation of the glass in our DFT code, 6 runs (92 atoms): 516 to 866 s each on 16 vCPUs (AMD EPYC, Intel Xeon).", "levels of the glass in our DFT code, once with HSE06 and twice with dielectric-dependent PBE0, 6 runs (92 atoms): 494 to 630 s each on 16 vCPUs (Intel Xeon).", "melt and quench of the insulator on the channel with PET-MAD, 10 runs (275 atoms): 688 to 1,567 s each on 16 vCPUs (AMD EPYC, Intel Xeon).", "r²SCAN relaxation of the stack in our DFT code, 10 runs (365 atoms): 787 to 1,278 s each on 16 vCPUs (AMD EPYC, Intel Xeon)."]}